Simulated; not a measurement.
{"formula": "Zr9Mo4Ru", "space_group": "P6_3/mmc", "property": "optical response and colour of a metal", "method": {"name": "r²SCAN", "program": "dft", "known_error": "In our tests on 21 metals, its reflectance near 633 nm missed the measured one by 4 percentage points in the median, but by 19 to 28 in copper, TiN and AuAl₂, and in an earlier test by 38 in VN."}, "notes": ["The spectrum is that of independent particles, without local fields or spin–orbit coupling. The free electrons' damping isn't calculated, but taken as 0.1 eV. The transitions between bands are smeared by 0.1 eV, and their lifetimes, which would smooth peaks and dips, are left out.", "A reflectance is a flat surface's at normal incidence, and the colour is that of its mirror reflection in daylight. They and ε are means over polarisations. The film is free-standing and has that mean ε, and the sunlight is AM1.5G. The sphere is far smaller than the wavelength, and a value for a range is a mean over photon energy.", "The lowest plasmon is taken as the first energy at which ε₁ rises through zero with an ε₂ under 2, or under 5 if that zero is sharp. The strongest peak of energy loss can lie far higher. Over 8 eV ε₁ often grazes zero, so the plasmon can be many eV wide, and another zero could have counted. Its energy hasn't been tested against measurement."], "structure": {"cell": {"a": 8.837, "c": 8.463}, "sites": [["Zr", "6h", 0.5431, 0.0862, 0.25], ["Zr", "12k", 0.1992, 0.3984, 0.0548], ["Mo", "2a", 0, 0, 0], ["Mo", "6h", 0.8908, 0.7816, 0.25], ["Ru", "2c", "1/3", "2/3", 0.25]], "relaxed_in": "r²SCAN", "starting_structure": "a guess, made by putting other elements into another crystal's structure, and relaxing or resizing it with learned potentials"}, "values": {"unscreened_plasma_energy_of_free_electrons_eV": 2.27, "least_unscreened_plasma_energy_over_polarisations_eV": 2.19, "polarisation_of_plasmon_and_onset": "none, as they are those of the mean ε", "lowest_plasmon_eV": 10.56, "interband_onset_eV": null, "reflectance_percent": {"450 nm": 58, "550 nm": 60, "633 nm": 63, "650 nm": 63}, "permittivity_at_633_nm": {"ε1": -5.1, "ε2": 29}, "interband_ε2": {"0.5 eV": 127, "0.75 eV": 74, "1 eV": 56, "1.25 eV": 43, "1.5 eV": 36, "2 eV": 28, "3 eV": 19, "5 eV": 10}, "plasmonic_quality_−ε1/ε2_at_633_nm": 0.17, "colour_CIELAB": {"L*": 82, "a*": 1, "b*": 2, "C*": 2}, "sunlight_absorbed_by_an_opaque_piece_percent": 36, "daylight_through_a_10_nm_film_percent": 16, "width_of_hyperbolic_range_eV": 0.0, "absorption_of_a_small_sphere_in_water_um2_per_um3": {"400 to 700 nm": 12, "700 to 1350 nm": 3.6}, "mean_interband_ε2_from_800_to_2500_nm": 62}, "ground_state": {"method": "r²SCAN", "program": "dft", "energy_above_hull_meV_per_atom": 33, "magnetic_order": "none"}, "notes_on_the_results": {"notes": ["The free electrons' plasma energy is 2.27 eV (2.2 across c and 2.4 along c). The mean ε₁ first rises through zero at 0.30 eV, but with an ε₂ of 188 that is too damped to count as a plasmon. The lowest zero that is sharp, or has little loss, is the plasmon at 10.56 eV.", "The mean ε₂ of the transitions between bands is already over 1 at 0.3 eV, the lowest energy that is looked at, so no onset is given. A clear window, in which it stays under 1 just above the plasmon, is looked for only where the plasmon lies under 5 eV.", "At 633 nm, depending on the polarisation, it reflects 64% across c and 61% along c, a contrast of 3 points.", "The absorption of a small sphere of it in water has no strong, clear peak between 0.5 and 5 eV, but rises to 53 μm² per μm³ by 5 eV. The sphere's plasmon needs ε₁ near −3.5 and a small ε₂.", "From 2.14 eV to 2.51 eV, ε₁ is negative for one polarisation and positive for another, and that is the widest of several such stretches. But to count as hyperbolic it has to be larger in size than ε₂ in both, and no such range is 0.05 eV wide. Within that stretch it comes nearest at 2.36 eV, where ε is −5.4 + 23i across c and 1.8 + 27i along c."]}, "run_times": {"this_property": ["r²SCAN single point with independent-particle optics (28 atoms, 5×5×5 k-mesh, 485 bands, k·p interpolation between the k-points): 2.6 min on 16 vCPUs (Intel Xeon)."]}}